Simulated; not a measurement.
{"formula": "Pa3SiN6", "space_group": "Cmc2_1", "property": "effective masses", "method": {"name": "r²SCAN without spin–orbit coupling or phonons, as the bare bands' conductivity masses, averaged over each edge's carriers at 300 K", "program": "The DFT code and BoltzTraP2 26.3.1"}, "notes": ["A carrier's mass is the harmonic mean over directions.", "The distance to the next band is the least at one k-point, among the states within 0.1 eV of the edge.", "A density-of-states mass is that of one band with both spins which would hold as many carriers.", "The moments are held in their order, which a real crystal may have lost at 300 K. Another order, even of nearly the same energy, can halve or double a heavy mass.", "In reality an actinide's 5f bands are much changed by spin–orbit coupling and by correlation, which are left out, so the figures for any edge that is made of them are only a rough guide.", "Coordinates of k are in the reciprocal axes of the conventional cell.", "The remaining notes are on the crystal's structure and ground state.", "Few compounds of Pa have been made, so a missing competing phase is likelier than usual.", "The ground state's two gaps alone don't show whether spin–orbit coupling has inverted the bands.", "r²SCAN can choose the wrong magnetic order, or give one to a crystal that really has none."], "caution": "Some of these results are doubtful; see the notes after them.", "values": {"electron_mass_mₑ": 5.8, "electron_masses_by_direction_mₑ": {"along c": 4.0, "along b": 6.7, "along a": 8.7}, "electron_density_of_states_mass_mₑ": 5.7, "effective_density_of_conduction_states_at_300_K_per_cm3": 3.4e+20, "conduction_bottom_at": "near k = (0, 1, 0.39)", "distance_to_the_next_conduction_band_of_its_spin_eV": 0.0, "distance_to_the_conduction_bottom_of_the_other_spin_eV": 0.1, "hole_mass_mₑ": 5.3, "hole_masses_by_direction_mₑ": {"along a": 3.5, "along c": 3.9, "along b": 33}, "hole_density_of_states_mass_mₑ": 4.8, "effective_density_of_valence_states_at_300_K_per_cm3": 2.6e+20, "valence_top_at": "near k = (0.59, 0, 0)", "distance_to_the_next_valence_band_of_its_spin_eV": 0.17, "distance_to_the_valence_top_of_the_other_spin_eV": 2.05}, "structure": {"cell": {"a": 8.96, "b": 11.314, "c": 5.374}, "sites": [["Pa", "4a", 0, 0.107, 0], ["Pa", "8b", 0.1894, 0.3919, 0.033], ["Si", "4a", 0, 0.3047, 0.5805], ["N", "4a", 0, 0.2822, 0.2584], ["N", "4a", 0, 0.4509, 0.6867], ["N", "8b", 0.1496, 0.2371, 0.7415], ["N", "8b", 0.1579, 0.0122, 0.2703]], "relaxed_in": "r²SCAN", "starting_structure": "a calculated one from the Alexandria database"}, "ground_state": {"method": "r²SCAN", "program": "dft", "energy_above_hull_meV_per_atom": 70, "magnetic_order": "ferromagnetic"}, "notes_on_the_results": {"notes": ["Spin–orbit coupling, which is left out, takes much of r²SCAN's gap, so the real masses may be far from these, and even several times lighter.", "HSE06 puts the conduction bottom at zone-boundary point k = (0.5, 0.5, 0), so the electrons' masses may differ from these.", "HSE06 puts the valence top at zone-boundary point k = (0.5, 0.5, 0), so the holes' masses may differ from these.", "The gap of these bands, 0.14 eV, is well under HSE06's, 0.76, so their edges may be other states than the real ones, or have other shapes.", "The remaining notes are on the crystal's structure and ground state.", "In r²SCAN, a gap as narrow as this crystal's is often half the real one, or less."], "on_the_method": {"known_error": "We have no test on magnets or on bands as narrow as its electrons' and holes', whose masses depend strongly on the functional, and whose real carriers often hop as small polarons."}}, "run_times": {"this_property": ["r²SCAN single point with band energies, 6 runs (20 atoms, 192 k-points, spin-polarised): from 43 s (bands at 1 k-point) to 3.2 min (bands at 104 k-points) on 16 vCPUs (Intel Xeon), summing to 12 min.", "BoltzTraP2, band interpolation and Boltzmann transport (20 atoms, 20 bands, 350 irreducible k-points): 6 s on 4 vCPUs (AMD EPYC).", "Together these used 3.3 vCPU-hours."]}}